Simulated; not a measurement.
{"formula": "RbCaZnCl5", "space_group": "C2/c", "property": "relaxed structure and formation energy", "method": {"name": "r²SCAN+rVV10", "program": "dft"}, "notes": ["A learned potential took the relaxation's first steps, and DFT finished it. No distortion of lower symmetry was looked for, except any that an order of spins or orbitals brings, so the crystal may be unstable against one.", "The hull is built from a list of measured and predicted phases of these elements, in the same method. Most of those were relaxed by a learned potential and then loosely by DFT, which in a few left the potential's cell as it was.", "A label such as Cl1 counts that element's sites, in the structure's order.", "The formation energy is relative to bcc Rb, fcc Ca, hcp Zn and Cl₂ molecules.", "Our list of phases has no other structure of this formula, so none was compared.", "The gap of a halide in r²SCAN+rVV10 is typically 25 to 35% too narrow, by our tests."], "structure": {"cell": {"a": 8.867, "b": 11.939, "c": 9.561, "beta": 113.05}, "sites": [["Rb", "4e", 0, 0.3499, 0.25], ["Ca", "4a", 0, 0, 0], ["Zn", "4e", 0, 0.686, 0.25], ["Cl", "4e", 0, 0.0869, 0.25], ["Cl", "8f", 0.1157, 0.2094, 0.6209], ["Cl", "8f", 0.1808, 0.4244, 0.9357]], "relaxed_in": "r²SCAN+rVV10", "before_relaxation": {"source": "a calculated one from the Alexandria database", "space_group": "C2/c", "cell": {"a": 9.169, "b": 12.143, "c": 9.917, "beta": 113.93}, "sites": [["Rb", "4e", 0, 0.3427, 0.25], ["Ca", "4a", 0, 0, 0], ["Zn", "4e", 0, 0.6867, 0.25], ["Cl", "4e", 0, 0.0787, 0.25], ["Cl", "8f", 0.1084, 0.2098, 0.6196], ["Cl", "8f", 0.1834, 0.4283, 0.9221]]}}, "values": {"formation_energy_eV_per_atom": -2.174, "energy_above_hull_meV_per_atom": 17, "cohesive_energy_eV_per_atom": 3.59, "band_gap_eV": 5.34, "gap_is_direct": true, "least_direct_gap_eV": 5.34, "density_g_per_cm3": 2.63, "volume_Å3_per_atom": 29.1, "magnetic_order": "none", "dimensions_of_bonding": 3, "is_polar": false, "nearest_neighbours_Å": {"Zn–Cl": 2.26, "Ca–Cl": 2.61, "Rb–Cl": 3.14}, "neighbours": {"Rb": "9 Cl (5 at 3.14 to 3.28 and 4 at 3.69 to 4.02 Å) and 1 Zn at 4.01 Å", "Ca": "6 Cl (2 at 2.61, 2 at 2.78 and 2 at 2.80 Å) [CaCl₆ octahedron, angles 84 to 96°]", "Zn": "4 Cl (2 at 2.26 and 2 at 2.29 Å) [ZnCl₄ tetrahedron, angles 103 to 114°]", "Cl1": "2 Ca at 2.61 Å (133° apart) and 1 Rb at 3.14 Å", "Cl2": "1 Zn at 2.26 Å, 1 Ca at 2.78 Å and 2 Rb at 3.22 and 3.69 Å", "Cl3": "1 Zn at 2.29 Å, 1 Ca at 2.80 Å and 2 Rb at 3.28 and 4.02 Å"}, "lowest_mixture_of_other_formulas": [{"formula": "Rb2ZnCl4", "space_group": "Pnma", "share_of_atoms": 0.438, "formation_energy_eV_per_atom": -1.991, "structure_is_from": "the Materials Project"}, {"formula": "CaCl2", "space_group": "Pbca", "share_of_atoms": 0.375, "formation_energy_eV_per_atom": -2.808, "structure_is_by_analogy": true}, {"formula": "ZnCl2", "space_group": "P4_2/nmc", "share_of_atoms": 0.188, "formation_energy_eV_per_atom": -1.424, "structure_is_from": "the Materials Project"}], "energy_above_that_mixture_meV_per_atom": 17}, "notes_on_the_results": {"notes": ["Through its 6 Cl, Ca shares corners with 2 Ca (Ca–Cl–Ca 133°) and 4 Zn. Through its 4 Cl, Zn shares corners with 4 Ca. That count leaves out Rb.", "The CaCl₂ in the mixture lies 10 meV per atom below a measured form, which is in space group Pnnm (COD 1011280).", "No moments survive from a start with parallel spins.", "The band gap is direct, at Γ."], "on_the_method": {"known_error": "On compounds with a large volume per atom in our tests, it missed measured formation enthalpies by 0.06 eV per atom and volumes by 1.7% on average. Its competing phases and elements may have used any of our builds. Put on one zero, their energies agreed within 0.13 meV per atom in nine of ten, but about one magnetic run in fifty ended in another state."}}, "run_times": {"relaxation_and_ground_state": ["The learned potential PET-MAD, first guess at the structure, which DFT may not use (16 atoms): 9 s on 4 vCPUs (AMD EPYC).", "r²SCAN+rVV10 single point, 2 runs (16 atoms): 5 s (3×3×3 k-mesh, spin-polarised) and 6 s (100 k-points) on 16 vCPUs (AMD EPYC).", "r²SCAN+rVV10 relaxation (16 atoms, 3×3×3 k-mesh, 5 steps): 5 s on 16 vCPUs (AMD EPYC).", "r²SCAN+rVV10 single point with band energies (16 atoms, 3×3×3 k-mesh, bands at 55 k-points): 7 s on 16 vCPUs (AMD EPYC).", "r²SCAN+rVV10 single point with band energies (16 atoms, 3×3×3 k-mesh, bands at 5 k-points): 14 s on 4 vCPUs (Intel Xeon).", "Together these used 7.7 vCPU-minutes."]}}